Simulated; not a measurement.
{"formula": "MnFeGe", "space_group": "Pnma", "property": "magnetic ground state among collinear orders", "method": {"name": "r²SCAN", "program": "dft", "known_error": "On metals of V to Ni other than oxides and halides in our tests, it told rightly whether a magnet has a net moment or is an antiferromagnet in 82 of 96, made strong magnets' net moments 14% too large on average, and gave moments to 13 of 22 that have no magnetic order. Its competing phases and elements may have used any of our builds. Put on one zero, their energies agreed within 0.13 meV per atom in nine of ten, but about one magnetic run in fifty ended in another state."}, "notes": ["The moments are spins alone, and a site's is that within a sphere whose radius is about 0.4 of its atom's shortest bond.", "The polarisation is averaged over about 0.1 eV.", "Moments that are too large can reverse the polarisation's sign, as they do in iron.", "r²SCAN puts the magnetic metals Cr, Fe and Co too low in energy beside many of their compounds, so one that has been made can seem unstable, most of all where that element is among its competing phases.", "In our tests r²SCAN made most magnetic metals' net moments too large, a few by over half. A weak moment can be several times too large, and even a large one may not be real.", "r²SCAN's large moments on Mn made several metals' volumes over 5% too large in our tests."], "caution": "Some of these results are doubtful; see the notes after them.", "structure": {"cell": {"a": 5.175, "b": 3.803, "c": 7.889}, "sites": [["Mn", "4c", 0.1562, 0.25, 0.0735], ["Fe", "4c", 0.0997, 0.25, 0.7343], ["Ge", "4c", 0.1686, 0.25, 0.3949]], "relaxed_in": "r²SCAN", "starting_structure": "a calculated one from the Alexandria database"}, "values": {"magnetic_order": "ferromagnetic", "kind_of_order_is_decided_in_this_method": true, "net_moment_μB_per_formula_unit": 5.38, "magnetisation_T": 1.61, "site_moments_μB": {"Mn": 3.11, "Fe": 2.51, "Ge": -0.15}, "spin_polarisation_at_fermi_level_percent": 9, "list_of_orders": [{"order": "parallel spins", "energy_meV_per_magnetic_atom": 0}, {"order": "spins opposed in none of the Fe–Fe pairs at 2.60 Å, none of the Fe–Mn pairs at 2.61 Å, all at 2.69 Å and none of the Mn–Mn pairs at 3.80 Å", "energy_meV_per_magnetic_atom": 83}, {"order": "spins opposed in none of the Fe–Fe pairs at 2.60 Å, half of the Fe–Mn pairs at 2.61 Å, none at 2.69 Å and half of the Mn–Mn pairs at 3.80 Å", "energy_meV_per_magnetic_atom": 87}, {"order": "spins opposed in all of the Fe–Fe pairs at 2.60 Å, none of the Fe–Mn pairs at 2.61 Å, none at 2.69 Å and half of the Mn–Mn pairs at 3.80 Å", "energy_meV_per_magnetic_atom": 120}, {"order": "Fe opposed to Mn (spins opposed in none of the Fe–Fe pairs at 2.60 Å, all of the Fe–Mn pairs at 2.61 Å, all at 2.69 Å and none of the Mn–Mn pairs at 3.80 Å)", "energy_meV_per_magnetic_atom": 284}]}, "ground_state": {"method": "r²SCAN", "program": "dft", "energy_above_hull_meV_per_atom": 75}, "notes_on_the_results": {"notes": ["By their coarse meshes of k-points, the list's energies can be several meV off.", "The crystal lies 75 meV per atom above another structure of this formula, one built by analogy with a form of MnNiGe, in space group Pnma too but with its atoms arranged differently.", "This is the lowest state found from 17 collinear starts. The list's distances and energies, per Mn or Fe atom, are from rougher runs with fewer k-points, on the structure relaxed from parallel spins. With the two compared states relaxed and with the full k-points, the best other state lies 40 meV per Mn or Fe atom higher. The list leaves out further states, from +104 up.", "The best other state, which lay at +83 meV per Mn or Fe atom in the rougher runs, has relaxed into a structure that differs from the ground state's by a strain of up to 9.9% and shifts of up to 0.53 Å. A start with parallel spins that is relaxed from there reaches no clearly lower form."]}}